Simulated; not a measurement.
{"formula": "BaNiPdO4", "space_group": "Imma", "property": "magnetic ordering temperature, exchange couplings and magnons", "method": {"name": "r²SCAN+U (U = 2.4 eV on Ni) fit to collinear orders' energies, with a classical Monte Carlo", "program": "The DFT code and UppASD 6.0.2", "known_error": "On oxides and fluorides with a U it was mostly too low, and came within a quarter of the measured ordering temperature for 7 of 9 in our first test but only 1 of 11 in a second, where it gave 0.1 to 2 times the measured one, and it was far too high for a ferromagnetic iodide."}, "notes": ["These values belong to the calculated collinear order, which may well not be the real one, and another order would have others.", "The couplings are from the energies of collinear orders, with the relaxed crystal held. 15 runs were made, in cells of up to 28 atoms. The k-meshes have 63 to 125 points.", "The model leaves out anisotropy, which can hold a collinear order against a small gain.", "The Curie–Weiss temperature is much rougher than an ordering temperature, and can have the wrong sign where couplings compete.", "A coupling's neighbours are the number of such pairs that an atom of its first site has, on average.", "With the same couplings, quantum spins S would have mean-field and Curie–Weiss temperatures (S + 1)/S times as large as these classical ones.", "With a U the couplings and magnons may still be too strong. Classical spins order too low, which can hide that in the temperature.", "The remaining notes are on the crystal's structure and ground state.", "In our tests on oxides of divalent Mn or Ni, the gap in r²SCAN with a U was mostly too narrow, by up to 1.8 eV.", "r²SCAN+U can choose the wrong magnetic order, or give one to a crystal that really has none."], "caution": "The crystal's structure or ground state is in some doubt; see the notes after the results.", "structure": {"cell": {"a": 6.267, "b": 6.24, "c": 9.9}, "sites": [["Ba", "4e", 0, 0.25, 0.6343], ["Ni", "4c", 0.25, 0.25, 0.25], ["Pd", "4a", 0, 0, 0], ["O", "8h", 0, 0.0336, 0.2052], ["O", "8i", 0.2035, 0.25, 0.0264]], "relaxed_in": "r²SCAN+U (U = 2.4 eV on Ni)", "starting_structure": "a calculated one from the Alexandria database"}, "values": {"curie_temperature_K": null, "mean_field_temperature_K": null, "curie_weiss_temperature_K": 7.9, "model_keeps_the_order": false, "magnon_bandwidth_meV": null, "mean_spins_with_what_they_induce_μB": {"Ni": 2.0}, "chief_couplings": [{"pair": "Ni–Ni", "distance_Å": 3.13, "neighbours": 2, "J_meV": 1.41}, {"pair": "Ni–Ni", "distance_Å": 5.85, "neighbours": 4, "J_meV": -0.31}, {"pair": "Ni–Ni", "distance_Å": 6.24, "neighbours": 2, "J_meV": 0.04}, {"pair": "Ni–Ni", "distance_Å": 6.27, "neighbours": 2, "J_meV": -0.41}, {"pair": "Ni–Ni", "distance_Å": 6.64, "neighbours": 4, "J_meV": 0.3}]}, "ground_state": {"method": "r²SCAN+U", "program": "dft", "energy_above_hull_meV_per_atom": 206, "magnetic_order": "ferromagnetic", "kind_of_order_is_decided_in_this_method": false}, "notes_on_the_results": {"notes": ["They are fitted to E = −Σ J e·e over pairs of unit vectors, so a positive J favours parallel spins. There are 7 couplings, out to 7.0 Å, which take in those of longer bonds. Of the couplings, 2 are too small to tell from none, and taken as none. The fit misses the energies by 0.00 meV per spin, where those energies span 4.0 meV per spin.", "All of one atom's couplings add up to: Ni +2.05 meV.", "Cooled in UppASD, the model ends in a spiral with a period of about 8.8 Å, 0.24 meV per spin below this order. That gain is 18.7% of the cooled state's energy. In that state the Ni–Ni pairs at 5.85 Å that are parallel in this order have a mean cosine of −1.00, and the Ni–Ni pairs at 6.64 Å that are parallel in this order have a mean cosine of −0.50.", "In a classical Monte Carlo (UppASD) the cooled state orders at 2.9 K, against 9.8 K in mean field. Since that state isn't the collinear order that was calculated, neither of its temperatures is given as a value.", "The remaining notes are on the crystal's structure and ground state.", "The magnetic order is undecided, since the lowest states are too close to rank with confidence.", "The gap depends on the order: in r²SCAN+U and on the same k-points, another state, with opposed spins and no net moment, has a gap that is 0.21 eV wider."]}, "run_times": {"this_property": ["r²SCAN+U single point, 14 runs (spin-polarised): from 12 s (14 atoms, 5×5×5 k-mesh) to 58 s (28 atoms, 64 k-points) on 16 vCPUs (AMD EPYC), summing to 5.9 min.", "r²SCAN+U single point (14 atoms, 5×5×5 k-mesh, spin-polarised): 29 s on 4 vCPUs (AMD EPYC).", "UppASD, classical Heisenberg Monte Carlo temperature scan with the model's ground state (2 spins and 14 couplings per cell, supercells of some thousands of spins): 44 s on 16 vCPUs (AMD EPYC).", "Together these used 1.8 vCPU-hours."]}}